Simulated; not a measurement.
{"material": "amorphous Hf₈₈Zr₁₂ oxide", "family": "amorphous high-κ oxides", "design": {"base": "Hf", "second": "Zr", "second_percent": 12, "third": null, "third_percent": 0, "fourth": null, "fourth_percent": 0, "nitrogen": 0}, "nominal_atomic_percent": {"Hf": 29.33, "O": 66.67, "Zr": 4.0}, "method": "One cell of this glass, which learned potentials quenched from the melt and DFT then relaxed. One cell's values scatter about the glass's. Springs kept the hot anions from pairing. So fast a quench leaves more disorder than a real glass has, and the composition may really crystallise or unmix. VASP then calculated the cells in r²SCAN+rVV10 at one k-point, without spin. A cell counts as relaxed if no force is over 0.15 eV/Å. A learned potential proposes how the ions follow a strain or a field, and directions in which it slides are pinned. That can leave one cell's modulus a fifth too high. The moduli are Voigt's averages, an upper bound. Neighbours are counted within 1.32 times the cation's usual distance to its three nearest anions, and their means are over the cations. The mean bond length averages each kind of bond's median. The formation energy is from the elements' crystals and molecules, whose runs had their own cutoff and k-meshes, with no correction. The electrons' responses are plain r²SCAN's. The spectrum is of independent electrons on a finer mesh, with the empty bands raised by HSE06's shift. Tauc's line is fitted where α is 30,000 to 200,000 per cm, and no gap is given where it ends well below the cells' lowest transitions. The index is at 633 nm, from ε∞ in a finite field, with that spectrum's dispersion.", "check_against_measurements": {"summary": "Against measurements on dense films and bulk glasses of oxides and oxynitrides, this method's mean error, and its root-mean-square error in a change, were: density 1% low and 5% (45 cases); Young's modulus 18% low and 21% (29 cases); index 1% high and 3% (34 cases); dielectric constant κ 3% low and 37% (76 cases); Tauc gap 13% low and 23% (31 cases, and 1 with no value). Over amorphous materials of all sorts, they were 1% high and 2% for 50 bond lengths, and 1% high and 13% for 53 coordination numbers. No formation energy or thermal conductivity was compared.", "properties": {"density": {"bar": "met", "least_change_taken_as_resolved": "12%"}, "Young's modulus": {"bar": "missed, with an error in a change of 21% (23% among films), against a bar of 11% and 64% for predicting no change", "least_change_taken_as_resolved": "26%"}, "refractive index": {"bar": "missed, with an error in a change of 4.1% among films, against a bar of 3.5% and 19% for predicting no change", "least_change_taken_as_resolved": "7%"}, "dielectric constant κ": {"bar": "missed, with an error in a change of 37% (45% among films), against a bar of 15% and 90% for predicting no change", "least_change_taken_as_resolved": "57%"}, "Tauc gap": {"bar": "missed, with an error in a change of 23%, against a bar of 9% and 39% for predicting no change", "least_change_taken_as_resolved": "26%"}, "mean bond length": {"bar": "missed, with an error in a change of 2.7% among films, against a bar of 2% and 22% for predicting no change", "least_change_taken_as_resolved": "4%"}, "mean coordination number": {"bar": "missed, with an error in a change of 13% (15% among films), against a bar of 10% and 69% for predicting no change", "least_change_taken_as_resolved": "17%"}}}, "atoms_in_the_cell": {"Hf": 29, "O": 66, "Zr": 4}, "density_g_per_cm3": 8.688, "youngs_modulus_gpa": 114.06, "mean_coordination": 6.182, "mean_bond_length_angstrom": 2.105, "formation_energy_ev_per_atom": -3.697, "static_dielectric_constant": 17.261, "refractive_index": 2.075, "tauc_gap_ev": 5.44, "bulk_modulus_gpa": 99.908, "shear_modulus_gpa": 43.544, "electronic_dielectric_constant": 4.178, "hse06_gap_between_levels_at_gamma_ev": 5.313, "failures": [], "structure_from_the_learned_potential": {"cubic_cell_side_angstrom": 10.819, "positions_angstrom": {"Hf": [[10.174, 9.742, 10.418], [10.108, 2.859, 5.683], [6.35, 4.27, 5.674], [10.174, 0.459, 2.354], [4.488, 7.245, 0.658], [0.433, 7.581, 5.338], [2.918, 5.414, 4.388], [1.67, 1.227, 10.091], [10.783, 5.104, 3.12], [1.972, 7.57, 9.178], [2.377, 0.797, 3.987], [4.894, 7.07, 7.806], [5.67, 1.072, 5.107], [4.499, 4.155, 9.284], [10.33, 5.824, 10.631], [8.511, 10.318, 5.534], [2.645, 4.38, 1.357], [9.424, 8.142, 2.625], [5.89, 9.38, 2.765], [8.315, 2.72, 0.098], [0.775, 0.093, 7.06], [4.35, 1.483, 0.914], [7.254, 7.179, 4.989], [3.194, 2.423, 6.798], [3.695, 8.996, 5.088], [6.039, 4.422, 2.625], [7.023, 10.0, 10.592], [8.665, 4.585, 8.131], [3.825, 10.238, 8.402]], "O": [[5.247, 3.364, 7.242], [3.675, 5.356, 10.699], [5.689, 5.735, 9.007], [8.351, 6.208, 6.849], [7.377, 3.313, 8.956], [5.892, 0.226, 1.335], [0.351, 6.97, 7.3], [3.282, 0.133, 10.387], [8.714, 9.83, 1.076], [8.496, 9.204, 9.279], [5.834, 6.228, 6.244], [9.762, 3.703, 3.957], [0.555, 7.186, 3.249], [7.785, 1.023, 9.945], [9.362, 7.314, 4.573], [7.478, 8.131, 3.084], [1.826, 4.129, 3.283], [1.929, 9.328, 8.244], [5.45, 8.17, 4.466], [2.385, 1.043, 8.185], [0.49, 1.344, 3.675], [0.63, 4.743, 1.197], [1.987, 9.547, 3.748], [4.391, 3.323, 1.874], [1.097, 5.664, 9.394], [2.787, 4.324, 6.055], [2.353, 7.772, 0.29], [10.39, 9.242, 6.454], [9.578, 9.925, 3.792], [9.522, 6.326, 1.667], [2.746, 3.709, 8.406], [0.349, 0.544, 0.585], [4.513, 8.93, 6.929], [5.747, 10.517, 9.115], [5.045, 2.318, 9.874], [7.789, 8.678, 6.447], [2.56, 7.33, 5.121], [7.163, 0.799, 6.563], [10.782, 7.951, 9.818], [6.994, 3.64, 1.092], [7.26, 5.337, 4.129], [2.512, 2.758, 0.134], [5.63, 6.048, 1.709], [4.502, 10.559, 4.031], [9.785, 0.937, 6.188], [3.75, 2.015, 4.893], [0.688, 5.514, 5.199], [4.681, 0.906, 7.108], [9.065, 1.883, 1.717], [7.014, 10.64, 4.16], [2.94, 0.915, 2.135], [3.052, 6.423, 7.787], [10.478, 3.969, 7.403], [4.747, 4.778, 4.279], [6.132, 8.5, 0.706], [9.626, 4.008, 10.063], [8.864, 6.305, 9.274], [6.346, 2.747, 4.317], [4.054, 8.621, 2.163], [2.45, 10.507, 5.929], [0.177, 9.074, 1.529], [1.207, 2.075, 6.197], [0.025, 0.269, 8.963], [8.174, 3.541, 6.357], [4.166, 8.188, 9.43], [2.96, 6.261, 2.352]], "Zr": [[9.182, 7.783, 7.852], [1.994, 8.224, 2.215], [1.404, 5.066, 7.373], [6.419, 1.567, 8.338]]}}, "structure_relaxed_by_dft": {"cubic_cell_side_angstrom": 10.803, "positions_angstrom": {"Hf": [[10.15, 9.733, 10.404], [10.11, 2.848, 5.649], [6.35, 4.261, 5.668], [10.164, 0.453, 2.348], [4.47, 7.218, 0.672], [0.431, 7.579, 5.323], [2.925, 5.405, 4.377], [1.661, 1.236, 10.067], [10.766, 5.109, 3.115], [1.978, 7.566, 9.162], [2.365, 0.819, 3.996], [4.899, 7.081, 7.796], [5.664, 1.064, 5.103], [4.515, 4.159, 9.268], [10.326, 5.819, 10.621], [8.497, 10.302, 5.533], [2.647, 4.368, 1.355], [9.397, 8.138, 2.617], [5.877, 9.366, 2.761], [8.304, 2.709, 0.087], [0.769, 0.096, 7.043], [4.337, 1.479, 0.906], [7.244, 7.167, 4.982], [3.199, 2.429, 6.795], [3.686, 8.99, 5.067], [6.042, 4.401, 2.628], [7.001, 9.977, 10.58], [8.675, 4.562, 8.118], [3.81, 10.233, 8.379]], "O": [[5.244, 3.363, 7.241], [3.67, 5.356, 10.678], [5.698, 5.751, 9.005], [8.35, 6.188, 6.835], [7.366, 3.309, 8.952], [5.876, 0.221, 1.337], [0.366, 6.963, 7.287], [3.267, 0.136, 10.377], [8.689, 9.813, 1.08], [8.467, 9.166, 9.277], [5.823, 6.214, 6.234], [9.735, 3.709, 3.935], [0.545, 7.186, 3.239], [7.777, 1.004, 9.928], [9.35, 7.301, 4.563], [7.458, 8.112, 3.078], [1.834, 4.12, 3.278], [1.914, 9.325, 8.23], [5.449, 8.166, 4.479], [2.374, 1.047, 8.17], [0.464, 1.362, 3.689], [0.64, 4.743, 1.191], [1.964, 9.561, 3.748], [4.389, 3.315, 1.873], [1.108, 5.658, 9.383], [2.791, 4.323, 6.049], [2.335, 7.757, 0.302], [10.371, 9.226, 6.434], [9.561, 9.907, 3.787], [9.509, 6.318, 1.663], [2.75, 3.701, 8.409], [0.34, 0.555, 0.575], [4.497, 8.924, 6.914], [5.73, 10.487, 9.101], [5.036, 2.31, 9.858], [7.773, 8.66, 6.445], [2.548, 7.328, 5.09], [7.158, 0.791, 6.555], [10.767, 7.944, 9.796], [6.972, 3.625, 1.072], [7.256, 5.324, 4.127], [2.514, 2.754, 0.135], [5.618, 6.035, 1.723], [4.486, 10.553, 4.021], [9.775, 0.936, 6.173], [3.759, 2.015, 4.893], [0.69, 5.508, 5.177], [4.677, 0.908, 7.103], [9.025, 1.856, 1.713], [7.002, 10.617, 4.154], [2.923, 0.93, 2.141], [3.062, 6.418, 7.765], [10.487, 3.94, 7.385], [4.749, 4.762, 4.277], [6.105, 8.483, 0.714], [9.627, 3.994, 10.051], [8.866, 6.282, 9.256], [6.345, 2.735, 4.31], [4.041, 8.602, 2.191], [2.456, 10.491, 5.933], [0.166, 9.084, 1.525], [1.225, 2.065, 6.164], [0.014, 0.263, 8.941], [8.177, 3.525, 6.346], [4.134, 8.182, 9.416], [2.96, 6.253, 2.347]], "Zr": [[9.179, 7.768, 7.847], [1.987, 8.223, 2.22], [1.41, 5.057, 7.373], [6.415, 1.557, 8.335]]}}, "run_times": ["melt and quench on the learned potential PET-MAD-S 1.6 (with VASP's single points, to correct its pressure), 6 runs (99 atoms): 6,258 to 8,771 s each on 4 vCPUs (AMD EPYC, Intel Xeon).", "r²SCAN+rVV10 relaxation in VASP, 6 runs (99 atoms): 244 to 940 s each on 16 vCPUs (AMD EPYC, Intel Xeon).", "r²SCAN response to a field in VASP, 4 runs (99 atoms): 921 to 1,448 s each on 16 vCPUs (AMD EPYC, Intel Xeon).", "r²SCAN+rVV10 force constants in VASP, 4 runs (99 atoms): 488 to 1,059 s each on 16 vCPUs (AMD EPYC, Intel Xeon).", "r²SCAN+rVV10 elastic constants in VASP, 6 runs (99 atoms): 824 to 1,173 s each on 16 vCPUs (AMD EPYC, Intel Xeon).", "HSE06 levels in VASP, 4 runs (99 atoms): 226 to 416 s each on 16 vCPUs (AMD EPYC, Intel Xeon).", "r²SCAN optical spectrum in VASP, 4 runs (99 atoms): 561 to 860 s each on 16 vCPUs (AMD EPYC, Intel Xeon)."]}